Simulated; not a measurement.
{"formula": "SrZrAs2", "space_group": "R3m", "property": "band gap", "method": {"name": "HSE06, without phonons or spin–orbit coupling", "program": "dft", "known_error": "In our tests HSE06 closed several narrow gaps, of up to 0.3 eV, and an optical one of 0.75 eV. A zero can also be false where the real crystal has a lower symmetry."}, "structure": {"cell": {"a": 3.996, "c": 21.725}, "sites": [["Sr", "3a", 0, 0, 0], ["Zr", "3a", 0, 0, 0.171], ["As", "3a", 0, 0, 0.5732], ["As", "3a", 0, 0, 0.7658]], "relaxed_in": "r²SCAN+rVV10", "starting_structure": "a calculated one from the Alexandria database"}, "values": {"band_gap_eV": 0.0}, "ground_state": {"method": "r²SCAN+rVV10", "program": "dft", "energy_above_hull_meV_per_atom": 81, "band_gap_eV": 0.0, "magnetic_order": "none"}, "notes_on_the_results": {"notes": ["The valence and conduction bands overlap, by at least 0.37 eV.", "The remaining notes are on the crystal's structure and ground state.", "The crystal lies 81 meV per atom above another structure of this formula, one from Alexandria in space group R-3m."]}, "run_times": {"this_property": ["HSE06 single point with band energies (4 atoms, 196 k-points, bands at 4 k-points): 24 s on 16 vCPUs (Intel Xeon)."]}}